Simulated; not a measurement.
{"formula": "RbZn2(BO3)Cl2", "space_group": "R32", "property": "band gap under pressure", "method": {"name": "r²SCAN, from cells of slightly less and more volume with the shape and atoms relaxed, at 0 K", "program": "dft", "known_error": "In our tests of r²SCAN on nine mostly stiff crystals without moments, the gap's dE/d ln V was on average 1.0 eV from the measured one and its dE/dP 7 meV per GPa, though a soft crystal's error per GPa can be many times that."}, "notes": ["The remaining notes are on the crystal's structure and ground state.", "The gap in r²SCAN is typically 20 to 30% too narrow, by our tests."], "structure": {"cell": {"a": 4.972, "c": 27.379}, "sites": [["Rb", "3a", 0, 0, 0], ["Zn", "6c", 0, 0, 0.1926], ["B", "3b", 0, 0, 0.5], ["O", "9e", 0.7236, 0, 0.5], ["Cl", "6c", 0, 0, 0.275]], "relaxed_in": "r²SCAN", "starting_structure": "a calculated one from the Open Quantum Materials Database"}, "values": {"gap_slope_with_pressure_meV_per_GPa": 62.8, "gap_slope_with_log_volume_eV": -1.73, "least_direct_gap_slope_with_log_volume_eV": -1.31, "hydrostatic_bulk_modulus_GPa": 27.6}, "ground_state": {"method": "r²SCAN", "program": "dft", "energy_above_hull_meV_per_atom": 0, "band_gap_eV": 4.37, "magnetic_order": "none"}, "notes_on_the_results": {"notes": ["With 2% less and more volume (steps of 0.02 in ln V), and the shape and atoms relaxed, the pressure changes by +0.57 and −0.53 GPa, which is a bulk modulus of 27.6 GPa. Each 1% of volume changes a by 0.08% and c by 0.85%.", "The r²SCAN gap changes by +34 meV when squeezed and by −36 meV when stretched, so dE/d ln V is −1.73 eV and dE/dP is 62.8 meV per GPa.", "The least direct gap changes by +25 meV when squeezed and by −28 meV when stretched, so its dE/d ln V is −1.31 eV and its dE/dP is 47.4 meV per GPa."]}, "run_times": {"this_property": ["r²SCAN relaxation in a fixed cell, 5 runs (9 atoms, 242 k-points): from 9 s (1 step) to 16 s (5 steps) on 16 vCPUs (AMD EPYC), summing to 57 s.", "r²SCAN single point with band energies, 3 runs (9 atoms, bands at 28 k-points): from 15 s (49 k-points) to 19 s (50 k-points) on 4 vCPUs (AMD EPYC), summing to 49 s.", "Together these used 18 vCPU-minutes."]}}